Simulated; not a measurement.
{"formula": "ZnO", "space_group": "P6_3mc", "property": "Seebeck coefficient against doping and temperature", "of": {"carriers": "holes"}, "method": {"name": "Boltzmann equation at a constant relaxation time, on HSE06's bands with spin–orbit coupling", "program": "The DFT code and BoltzTraP2 26.3.1", "known_error": "In our only tests with gaps over 1 eV in r²SCAN, on three oxides and TiCoSb, whose gaps reach 2.2 eV, it fell short of all 14 measured coefficients, typically by a third. Our tests had bands that were fitted to HSE06's levels at fewer k-points. Our checks add no k-points between the lines that a note describes, so a value can occasionally be off by several times what they show, above all where many bands cross near an edge, as in a supercell."}, "notes": ["Each mass is that of one parabolic band with as many holes and the same conductivity or Seebeck coefficient.", "The values without an axis are for grains of all orientations side by side.", "While one sign of carrier conducts, the coefficient depends on how the relaxation time changes with energy, and not on its length. The second set of values has scattering in proportion to the density of states, which in doped crystals missed measurements by more, nearly always falling short, and sometimes had the wrong sign.", "Doping only moves the Fermi level in the static crystal's bands, which is crude at 10²¹ per cm³. Phonon drag and polarons are left out, and whether the crystal can be so doped or so heated isn't calculated.", "The remaining notes are on the crystal's structure and ground state.", "A crystal with this formula and space group has been made, but this one began from another, predicted structure, and needn't have the same arrangement of atoms.", "The gap of an oxide of Zn, Cd, In or tetravalent Sn in r²SCAN is often half the real one."], "caution": "Some of these results are doubtful; see the notes after them.", "structure": {"cell": {"a": 3.223, "c": 20.989}, "sites": [["Zn", "2a", 0, 0, 0], ["Zn", "2b", "1/3", "2/3", 0.1251], ["Zn", "2b", "1/3", "2/3", 0.3749], ["Zn", "2b", "1/3", "2/3", 0.7501], ["O", "2a", 0, 0, 0.094], ["O", "2b", "1/3", "2/3", 0.2191], ["O", "2b", "1/3", "2/3", 0.469], ["O", "2b", "1/3", "2/3", 0.8439]], "relaxed_in": "r²SCAN", "starting_structure": "a calculated one from the Open Quantum Materials Database"}, "values": {"net_doping_per_cm3": [1e+18, 1e+19, 1e+20, 1e+21], "seebeck_coefficient_microvolt_per_K": {"300 K": [647, 449, 257, 100], "600 K": [746, 548, 351, 170], "900 K": [802, 603, 406, 216]}, "seebeck_coefficient_with_scattering_by_density_of_states_microvolt_per_K": {"300 K": [573, 377, 196, 69], "600 K": [687, 489, 296, 127], "900 K": [747, 549, 352, 169]}, "seebeck_coefficient_by_axis_microvolt_per_K": {"a": {"300 K": [651, 453, 261, 102], "600 K": [749, 551, 355, 172], "900 K": [805, 607, 409, 219]}, "c": {"300 K": [null, null, null, null], "600 K": [null, null, null, null], "900 K": [null, null, null, null]}}, "conductivity_over_relaxation_time_1e18_per_ohm_m_s": {"300 K": [0.013, 0.13, 1.3, 12], "600 K": [0.012, 0.12, 1.2, 11], "900 K": [0.011, 0.11, 1.1, 11]}, "conductivity_over_relaxation_time_by_axis_1e18_per_ohm_m_s": {"a": {"300 K": [0.014, 0.14, 1.4, 13], "600 K": [0.014, 0.14, 1.4, 13], "900 K": [0.013, 0.13, 1.3, 13]}, "c": {"300 K": [null, null, null, null], "600 K": [null, null, null, null], "900 K": [null, null, null, null]}}, "fermi_level_below_the_valence_band_top_eV": {"300 K": [-0.12, -0.06, 0.0, 0.11], "600 K": [-0.31, -0.19, -0.07, 0.08], "900 K": [-0.52, -0.34, -0.16, 0.05]}, "conductivity_mass_in_electron_masses": {"300 K": [2.2, 2.2, 2.2, 2.4], "600 K": [2.4, 2.4, 2.4, 2.5], "900 K": [2.5, 2.5, 2.5, 2.5]}, "seebeck_mass_in_electron_masses": {"300 K": [3.3, 3.3, 3.3, 3.6], "600 K": [3.5, 3.5, 3.6, 3.7], "900 K": [3.6, 3.6, 3.6, 3.7]}, "highest_power_factor_over_relaxation_time_1e10_W_per_m_K2_s": {"300 K": 12, "600 K": 33, "900 K": 53}, "doping_at_that_power_factor_per_cm3": {"300 K": 8e+20, "600 K": 1e+21, "900 K": 1e+21}, "seebeck_coefficient_at_that_power_factor_microvolt_per_K": {"300 K": 110, "600 K": 170, "900 K": 216}, "gap_of_these_bands_eV": 2.42}, "ground_state": {"method": "r²SCAN", "program": "dft", "energy_above_hull_meV_per_atom": 7, "magnetic_order": "none"}, "notes_on_the_results": {"notes": ["HSE06's levels were calculated at every k-point. A rough fit to them, from r²SCAN's bands, served only to choose the first of those k-points.", "The bands have a gap of 2.42 eV, against a gap of 1.13 eV in r²SCAN with spin–orbit coupling.", "The sums count the calculated bands' states within 1.2 eV of the band edges, with BoltzTraP2's limit on the Fermi function's argument (fd._FD_XMAX) set to 60. For the second set, our script finds the mean squared velocity at each energy in bins of 0.005 meV, on up to eight randomly shifted k-meshes.", "BoltzTraP2 interpolated the bands from 187 k-points that symmetry leaves distinct, and misses further points near the edges by about 2 meV. The crystal's lattice planes lie up to 21.0 Å apart, so each k-point near a band edge was put on a line of 16 across the zone, at right angles to those planes. As a check, the sums were repeated with lines of half as many, and with a Fourier series that is smoother from one line to the next, each time with other random shifts. That changes the given tables of Seebeck coefficients and conductivities by 5% or less, with a coefficient's size taken as at least 86 μV/K and at most 500. Any that it changes by over 5%, or doesn't give, is null, as is an axis's coefficient wherever its conductivity is. So is any mass or power factor that rests on one, or itself changes by over 10%, or whose best doping isn't settled.", "The highest power factor is sought among the dopings of 10¹⁷ to 10²¹ per cm³ that give the coefficient the carriers' own sign, and leave the Fermi level within 0.5 eV of the gap. At 600 and 900 K it is still rising at one of those limits.", "The remaining notes are on the crystal's structure and ground state.", "The crystal lies 7 meV per atom above another structure of this formula, a measured one (COD 2300450) in space group P6_3mc too but with its atoms arranged differently."]}, "run_times": {"this_property": ["r²SCAN+SOC single point with band energies, 5 runs (16 atoms, 98 k-points): from 10 s (bands at 5 k-points) to 24 s (bands at 38 k-points) on 16 vCPUs (AMD EPYC), summing to 76 s.", "Gaussian-process model of a hybrid's correction to the bands, 3 runs: 1 to 2 s each on 4 vCPUs (AMD EPYC), summing to 4 s.", "HSE06+SOC single point with band energies, 2 runs (16 atoms, 25 k-points, light settings): 4.9 min (bands at 12 k-points) and 5.4 min (bands at 18 k-points) on 16 vCPUs (AMD EPYC).", "HSE06+SOC single point with band energies, 3 runs (16 atoms, 25 k-points, light settings): from 13 min (bands at 62 k-points) to 39 min (bands at 83 k-points) on 16 vCPUs (Intel Xeon), summing to 82 min.", "BoltzTraP2, band interpolation and Boltzmann transport, 3 runs (16 atoms, 44 bands): from 39 s (111 irreducible k-points) to 87 s (187 irreducible k-points) on 4 vCPUs (Intel Xeon), summing to 3.3 min.", "Together these used 25 vCPU-hours."]}}